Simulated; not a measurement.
{"formula": "KAg2IrF8", "space_group": "P2/m", "property": "Mössbauer parameters", "of": {"nucleus": "193Ir"}, "method": {"name": "r²SCAN", "program": "dft", "known_error": "These runs use the DFT code's usual PAW data, as the ground state did."}, "notes": ["The hyperfine field rests on the calculated magnetic order, leaves out its orbital and dipolar parts, which can be as large, and isn't given as a value. It has hardly been tested at this nucleus, and may be several times off.", "Spin–orbit coupling is left out, which can move the gradients at and beside Ir. In our tests it moved some heavy elements' by next to nothing, and Bi's in Bi₂Se₃ by over half.", "The gradients are those of the magnetic state, whose order, uneven filling of the orbitals or slight distortion can give a site a gradient or an asymmetry that the structure's symmetry forbids.", "The gradient at Ir depends on how its open d shell is filled, which spin–orbit coupling, left out here, can change. In our tests on four salts of Fe with nearly degenerate d orbitals, the splittings were mostly 1.6 to 3 times too large.", "The remaining notes are on the crystal's structure and ground state.", "Without a U, r²SCAN can turn an insulating oxide or halide with moments into a metal.", "The magnetic orders were compared without spin–orbit coupling, which is strong on Ir, and can change which is lowest.", "r²SCAN can give a metal moments that are too large, or that the real one lacks, and can choose the wrong order."], "values": {"sites": {"Ir": {"isomer_shift_mm_per_s": -1.48, "quadrupole_splitting_mm_per_s": -4.95, "Vzz_1e21_V_per_m2": -32.0, "asymmetry": 0.11, "Vzz_axis": "at 88° to its shortest bond (to F)", "contact_hyperfine_field_T": null}}}, "structure": {"cell": {"a": 4.544, "b": 7.393, "c": 5.38, "beta": 98.87}, "sites": [["K", "1a", 0, 0, 0], ["Ag", "2l", 0.5, 0.2437, 0.5], ["Ir", "1b", 0, 0.5, 0], ["F", "2m", 0.4766, 0, 0.7318], ["F", "2n", 0.3827, 0.5, 0.2324], ["F", "4o", 0.0946, 0.3127, 0.7779]], "relaxed_in": "r²SCAN", "starting_structure": "a calculated one from the Alexandria database"}, "ground_state": {"method": "r²SCAN", "program": "dft", "energy_above_hull_meV_per_atom": 51, "magnetic_order": "ferromagnetic"}, "notes_on_the_results": {"notes": ["The parameters are for atoms at rest. Velocities are for the γ ray of 73 keV. The splitting has the sign of eQVzz, for the ground level's tabulated quadrupole moment Q of +751 mb (Stone, IAEA, INDC(NDS)-0833, 2021).", "At Ir the calculation gives a contact hyperfine field of −51.6 T, counted as positive along the crystal's net spin moment.", "By Löwdin's projections in the DFT code, Ir's d orbitals hold 6.67 electrons, and dxy + dx²−y² − (dxz + dyz)/2 − dz² is −0.61, with z along the axis of Vzz. These counts move charge from anions to cations, so they compare only between sites with like neighbours, and to about 0.03 electron. A positive imbalance makes Vzz more positive, but uneven p orbitals, which aren't counted, often outweigh it.", "The isomer shift is against Ir metal, from the density at the nucleus by a straight line that is fitted to the measured shifts of 7 sites. So few sites make the known error itself unsure, and five of them are complex ions, which we calculated in salts of our own choice.", "The remaining notes are on the crystal's structure and ground state.", "We don't give the band gap with spin–orbit coupling, which is in doubt."]}, "run_times": {"this_property": ["r²SCAN single point with electric field gradients (12 atoms, 1,008 k-points, spin-polarised): 75 s on 16 vCPUs (Intel Xeon).", "r²SCAN single point with electric field gradients on a coarser k-mesh as a check (12 atoms, 540 k-points, spin-polarised): 64 s on 16 vCPUs (Intel Xeon).", "r²SCAN single point (12 atoms, 576 k-points, spin-polarised): 1.9 min on 16 vCPUs (Intel Xeon).", "Together these used 67 vCPU-minutes."]}}